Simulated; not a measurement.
{"formula": "Ca(OH)At", "space_group": "C2/m", "property": "spin–orbit splittings at the band edges", "method": {"name": "r²SCAN with spin–orbit coupling", "program": "dft", "known_error": "In our tests on 11 semiconductors with no atom heavier than tellurium, r²SCAN's split-off energies were typically 5% under the measured ones (in Carrier and Wei, arXiv:cond-mat/0403409), while its gaps are usually too narrow, and its spin splittings have had only one test against measurement (Sakano et al., arXiv:1205.3005)."}, "notes": ["The bands, and so the gap, were made self-consistent with spin–orbit coupling, with no atom moved.", "The crystal has an inversion, which with time reversal keeps every level twofold, so no band's spins are split.", "Coordinates of k are in the reciprocal axes of the conventional cell.", "The remaining notes are on the crystal's structure and ground state.", "Nearly all the compounds of At from which the hull is built are copies of like elements' compounds, so a missing competing phase is likelier than usual.", "Spin–orbit coupling, left out unless a result names it, is strong in At. In our r²SCAN tests it raised four astatides' formation energies by 0.2 eV per At atom, lowered KAtF₄'s by as much, and narrowed the astatides' gaps by up to 0.9 eV.", "The gap in r²SCAN is typically 20 to 30% too narrow, by our tests.", "With spin–orbit coupling a gap in r²SCAN is usually too narrow, so it needn't be nearer the real one than the gap without."], "structure": {"cell": {"a": 12.443, "b": 4.195, "c": 7.249, "beta": 108.97}, "sites": [["Ca", "4i", 0.212, 0, 0.2911], ["O", "4i", 0.3323, 0, 0.6119], ["H", "4i", 0.4127, 0, 0.629], ["At", "4i", 0.0976, 0, 0.8067]], "relaxed_in": "r²SCAN", "starting_structure": "a guess, made by putting other elements into another crystal's structure, with its cell estimated from like compounds, by learned potentials and a fit to DFT's volumes"}, "values": {"r²SCAN_gap_without_the_coupling_eV": 3.18, "r²SCAN_gap_with_the_coupling_eV": 2.66, "valence_top_at": "zone-boundary point k = (1, 0, −0.5)", "conduction_bottom_at": "Γ", "valence_spin_splitting_meV": 0, "valence_spin_splitting_coefficient_α_eV_Å": 0, "conduction_spin_splitting_meV": 0, "conduction_spin_splitting_coefficient_α_eV_Å": 0}, "ground_state": {"method": "r²SCAN", "program": "dft", "energy_above_hull_meV_per_atom": 0, "magnetic_order": "none"}, "notes_on_the_results": {"notes": ["Without the coupling, neither edge is a threefold level that lies clear of the other bands, so no split-off energy is given."]}, "run_times": {"this_property": ["r²SCAN+SOC single point with band energies (8 atoms, 72 k-points, with a search for the band edges over many further k-points): 86 s on 16 vCPUs (Intel Xeon)."]}}